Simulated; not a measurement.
{"formula": "PtInTe4", "space_group": "C2/m", "property": "relaxed structure and formation energy", "method": {"name": "r²SCAN+rVV10", "program": "dft", "known_error": "On layered crystals in our tests, it missed measured formation enthalpies by 0.08 eV per atom and volumes by 1.9% on average. Its competing phases and elements may have used any of our builds. Put on one zero, their energies agreed within 0.13 meV per atom in nine of ten, but about one magnetic run in fifty ended in another state."}, "notes": ["A learned potential took the relaxation's first steps, and DFT finished it. No distortion of lower symmetry was looked for, except any that an order of spins or orbitals brings, so the crystal may be unstable against one.", "The values with spin–orbit coupling rest on a further run, with no atom moved. All the others leave it out.", "The hull is built from a list of measured and predicted phases of these elements, in the same method. Most of those were relaxed by a learned potential and then loosely by DFT, which in a few left the potential's cell as it was.", "In our tests the cohesive energies of 22 transition metals missed by 0.4 eV per atom on average, and a compound carries its elements' errors in proportion.", "The states at the Fermi level are averaged over about 0.1 eV.", "A label such as Te1 counts that element's sites, in the structure's order.", "The formation energy is relative to fcc Pt, fcc In and trigonal Te.", "Our list of phases has no other structure of this formula, so none was compared."], "structure": {"cell": {"a": 13.05, "b": 4.112, "c": 7.289, "beta": 121.75}, "sites": [["Pt", "2a", 0, 0, 0], ["In", "2d", 0, 0.5, 0.5], ["Te", "4i", 0.1397, 0, 0.8242], ["Te", "4i", 0.37, 0, 0.7336]], "relaxed_in": "r²SCAN+rVV10", "before_relaxation": {"source": "a calculated one from the Alexandria database", "space_group": "C2/m", "cell": {"a": 13.068, "b": 4.164, "c": 7.405, "beta": 121.67}, "sites": [["Pt", "2a", 0, 0, 0], ["In", "2d", 0, 0.5, 0.5], ["Te", "4i", 0.1411, 0, 0.8254], ["Te", "4i", 0.3702, 0, 0.7376]]}}, "values": {"formation_energy_eV_per_atom": -0.32, "energy_above_hull_meV_per_atom": 70, "cohesive_energy_eV_per_atom": 3.45, "band_gap_eV": 0.0, "states_at_fermi_level_per_eV_per_atom": 0.38, "unenhanced_sommerfeld_coefficient_mJ_per_K2_per_mol_of_atoms": 0.89, "density_g_per_cm3": 8.19, "volume_Å3_per_atom": 27.71, "magnetic_order": "none", "formation_energy_with_spin_orbit_eV_per_atom": -0.313, "band_gap_with_spin_orbit_eV": 0.0, "states_at_fermi_level_with_spin_orbit_per_eV_per_atom": 0.36, "dimensions_of_bonding": 2, "is_polar": false, "nearest_neighbours_Å": {"Pt–Te": 2.72, "In–Te": 2.93}, "neighbours": {"Pt": "6 Te at 2.72 Å [PtTe₆ octahedron, angles 82 to 98°]", "In": "6 Te (4 at 2.93 and 2 at 2.97 Å) [InTe₆ octahedron, angles 81 to 99°]", "Te1": "1 Pt at 2.72 Å and 2 In at 2.93 Å", "Te2": "2 Pt at 2.72 Å and 1 In at 2.97 Å"}, "lowest_mixture_of_other_formulas": [{"formula": "PtTe2", "space_group": "P-3m1", "share_of_atoms": 0.5, "formation_energy_eV_per_atom": -0.427, "structure_is_from": "the Materials Project"}, {"formula": "In2Te5", "space_group": "I4/m", "share_of_atoms": 0.292, "formation_energy_eV_per_atom": -0.309, "structure_is_by_analogy": true}, {"formula": "In2Te3", "space_group": "Cc", "share_of_atoms": 0.208, "formation_energy_eV_per_atom": -0.42, "structure_is_from": "our own calculations"}], "energy_above_that_mixture_meV_per_atom": 70}, "notes_on_the_results": {"notes": ["Through its 6 Te, Pt shares edges with 2 Pt and 4 In. Through its 6 Te, In shares edges with 4 Pt and 2 In.", "The strongest bonds, judged by their lengths, form layers, and the shortest contact between those is Te–Te at 3.36 Å.", "No lower state came from starting with parallel spins."]}, "run_times": {"relaxation_and_ground_state": ["The learned potential PET-MAD, first guess at the structure, which DFT may not use (6 atoms): 9 s on 4 vCPUs (AMD EPYC).", "r²SCAN+rVV10 single point, 2 runs (6 atoms): 15 s (48 k-points, spin-polarised) and 17 s (225 k-points, light settings) on 4 vCPUs (Intel Xeon).", "r²SCAN+rVV10 single point, 2 runs (6 atoms, 225 k-points, spin-polarised, light settings): 9 to 10 s each on 16 vCPUs (Intel Xeon).", "r²SCAN+rVV10 relaxation, 2 runs (6 atoms): 20 s (225 k-points, 8 steps) and 26 s (540 k-points, 6 steps) on 16 vCPUs (Intel Xeon).", "r²SCAN+rVV10 single point with band energies (6 atoms, 288 k-points, bands at 386 k-points): 26 s on 16 vCPUs (Intel Xeon).", "r²SCAN+rVV10 single point with density of states (6 atoms, 135 k-points, 1,080-point k-mesh for the density of states): 18 s on 16 vCPUs (Intel Xeon).", "r²SCAN+rVV10+SOC single point with density of states (6 atoms, 135 k-points, 1,080-point k-mesh for the density of states): 43 s on 16 vCPUs (Intel Xeon).", "Together these used 43 vCPU-minutes."]}}